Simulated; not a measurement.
{"formula": "RbYZnBr6", "space_group": "P312", "property": "relaxed structure and formation energy", "method": {"name": "r²SCAN+rVV10", "program": "dft"}, "notes": ["A learned potential took the relaxation's first steps, and DFT finished it. No distortion of lower symmetry was looked for, except any that an order of spins or orbitals brings, so the crystal may be unstable against one.", "The hull is built from a list of measured and predicted phases of these elements, in the same method. Most of those were relaxed by a learned potential and then loosely by DFT, which in a few left the potential's cell as it was.", "In our tests the cohesive energies of 22 transition metals missed by 0.4 eV per atom on average, and a compound carries its elements' errors in proportion.", "Our list of phases has no other structure of this formula, so none was compared.", "The gap of a halide in r²SCAN+rVV10 is typically 25 to 35% too narrow, by our tests."], "values": {"formation_energy_eV_per_atom": -1.701, "energy_above_hull_meV_per_atom": 55, "cohesive_energy_eV_per_atom": 3.45, "band_gap_eV": 3.87, "gap_is_direct": false, "least_direct_gap_eV": 3.89, "density_g_per_cm3": 3.8, "volume_Å3_per_atom": 34.93, "magnetic_order": "none", "dimensions_of_bonding": 3, "is_polar": false, "nearest_neighbours_Å": {"Zn–Br": 2.63, "Y–Br": 2.79, "Rb–Br": 3.37}, "neighbours": {"Rb": "6 Br at 3.37 Å [RbBr₆ octahedron, angles 84 to 99°]", "Y": "6 Br at 2.79 Å [YBr₆ octahedron, angles 81 to 97°]", "Zn": "6 Br at 2.63 Å [ZnBr₆ octahedron, angles 87 to 97°]", "Br": "1 Zn at 2.63 Å, 1 Y at 2.79 Å and 1 Rb at 3.37 Å"}, "lowest_mixture_of_other_formulas": [{"formula": "RbY2Br7", "space_group": "Pnma", "share_of_atoms": 0.37, "formation_energy_eV_per_atom": -2.134, "structure_is_by_analogy": true}, {"formula": "ZnBr2", "space_group": "I4_1/acd", "share_of_atoms": 0.333, "formation_energy_eV_per_atom": -1.011, "structure_is_from": "the Materials Project"}, {"formula": "Rb2YBr5", "space_group": "Pnma", "share_of_atoms": 0.296, "formation_energy_eV_per_atom": -2.122, "structure_is_by_analogy": true}], "energy_above_that_mixture_meV_per_atom": 55}, "structure": {"cell": {"a": 7.001, "c": 7.406}, "sites": [["Rb", "1a", 0, 0, 0], ["Y", "1d", "1/3", "2/3", 0.5], ["Zn", "1f", "2/3", "1/3", 0.5], ["Br", "6l", 0.379, 0.018, 0.7103]], "relaxed_in": "r²SCAN+rVV10", "before_relaxation": {"source": "a calculated one from the Alexandria database", "space_group": "P312", "cell": {"a": 7.122, "c": 7.71}, "sites": [["Rb", "1a", 0, 0, 0], ["Y", "1d", "1/3", "2/3", 0.5], ["Zn", "1f", "2/3", "1/3", 0.5], ["Br", "6l", 0.3816, 0.0158, 0.7046]]}}, "notes_on_the_results": {"notes": ["Through its 6 Br, Y shares edges with 3 Zn. Through its 6 Br, Zn shares edges with 3 Y. That count leaves out Rb.", "The formation energy is relative to bcc Rb, hcp Y (ferromagnetic in r²SCAN+rVV10, unlike the real metal; the moments lower that metal by about 40 meV per Y atom), hcp Zn and solid Br₂.", "No moments survive from a start with parallel spins.", "The band gap is indirect, from a point near k = (0, 0, 0.33) to Γ. At their nearest, the two edges' k-points lie 0.28 Å⁻¹ apart. The least direct gap lies at Γ. Here k is in the reciprocal axes of the conventional cell."], "on_the_method": {"known_error": "On compounds with a large volume per atom in our tests, it missed measured formation enthalpies by 0.06 eV per atom and volumes by 1.7% on average. Its competing phases and elements may have used any of our builds. Put on one zero, their energies agreed within 0.13 meV per atom in nine of ten, but about one magnetic run in fifty ended in another state."}}, "run_times": {"relaxation_and_ground_state": ["The learned potential PET-MAD, first guess at the structure, which DFT may not use (9 atoms): 15 s on 4 vCPUs (Intel Xeon).", "r²SCAN+rVV10 single point, 2 runs (9 atoms): 17 s (150 k-points) and 18 s (48 k-points, spin-polarised) on 4 vCPUs (Intel Xeon).", "r²SCAN+rVV10 relaxation (9 atoms, 48 k-points, 7 steps): 25 s on 4 vCPUs (Intel Xeon).", "r²SCAN+rVV10 single point with band energies, 2 runs (9 atoms, 48 k-points): 14 s (bands at 10 k-points) and 17 s (bands at 33 k-points) on 4 vCPUs (Intel Xeon).", "Together these used 7.1 vCPU-minutes."]}}